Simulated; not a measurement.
{"formula": "TiVTe4", "space_group": "C2/m", "property": "orbital make-up of the electronic states", "method": {"name": "r²SCAN+rVV10, with Löwdin's projections of the states", "program": "our DFT code", "known_error": "In our tests on 61 crystals, our DFT code and VASP agreed within 0.05 eV on a centre and 1 point on a share nine times in ten, but another choice of orbitals often changes a share by 10 to 60% of itself, and typically moves a centre by 0.1 eV, or by 0.3 for an early metal's d and 0.7 for a metal's p."}, "notes": ["Our DFT code projects the states on free atoms' orbitals, made orthogonal by Löwdin's method, and our own script averages over energy, so counts and shares are approximate.", "A shell's centre is the mean energy of the middle 80% of its filled states, over all its element's atoms, and its marks are the means around their 10% and 90% points. Its count includes its share of the bonds, so a formally empty shell has one too.", "Energies are from the Fermi level, and states are counted down to −17 eV. A shell may have gaps between its marks, so its centre is a mean and needn't be a level. Weight in a distant band can pull a mark far out, and the centre too.", "Densities of states are of both spins, and are converged to about 5%, except beside narrow peaks and in dips. Those at the Fermi level are averaged over about 0.1 eV, so beside a steep edge they take in its tail.", "The rest of the states lies in shells that aren't named, such as most elements' outer s, or in no orbital, as between the atoms. Most metals' empty p shells aren't projected on, so their neighbours' counts and shares take in part of that weight.", "These states are calculated without spin–orbit coupling, which would split Te 5p.", "The remaining notes are on the crystal's structure and ground state.", "r²SCAN+rVV10 can give a metal moments that are too large, or that the real one lacks, and can choose the wrong order."], "caution": "The crystal's structure or ground state is in some doubt; see the notes after the results.", "values": {"filled_shells": {"Ti 3d": {"electrons_per_atom": 2.8, "centre_eV": -2.26, "lower_mark_eV": -5.8, "upper_mark_eV": -0.7}, "V 3d": {"electrons_per_atom": 3.8, "centre_eV": -1.74, "lower_mark_eV": -4.2, "upper_mark_eV": -0.4}, "Te 5s": {"electrons_per_atom": 1.8, "centre_eV": -11.12, "lower_mark_eV": -12.0, "upper_mark_eV": -8.3}, "Te 5p": {"electrons_per_atom": 4.3, "centre_eV": -2.75, "lower_mark_eV": -4.6, "upper_mark_eV": -1.0}}, "states_at_the_fermi_level_per_eV_per_atom": 0.46, "mean_states_per_eV_per_atom_in_ranges_from_the_fermi_level": {"−1.5 to 0 eV": 0.65, "−0.3 to 0 eV": 0.37, "0 to 0.3 eV": 0.49, "0 to 1.5 eV": 0.75}, "shares_at_the_fermi_level_percent": {"Te 5p": 40, "V 3d": 40, "Ti 3d": 18, "Te 5s": 1, "the rest": 2}, "states_at_the_fermi_level_per_eV_per_atom_of_its_element": {"Ti 3d": 0.48, "V 3d": 1.09, "Te 5s": 0.006, "Te 5p": 0.27}}, "structure": {"cell": {"a": 14.683, "b": 3.724, "c": 6.493, "beta": 115.92}, "sites": [["Ti", "2a", 0, 0, 0], ["V", "2d", 0, 0.5, 0.5], ["Te", "4i", 0.1275, 0, 0.4625], ["Te", "4i", 0.371, 0, 0.0393]], "relaxed_in": "r²SCAN+rVV10", "starting_structure": "a calculated one from the Alexandria database"}, "ground_state": {"method": "r²SCAN+rVV10", "program": "our DFT code", "energy_above_hull_meV_per_atom": 48, "magnetic_order": "antiferromagnetic", "kind_of_order_is_decided_in_this_method": false}, "notes_on_the_results": {"notes": ["Within 1.5 eV of the Fermi level the density of states, per eV and atom and averaged over about 0.1 eV, is highest (1.25) at the upper end of that range. Within 1.5 eV of the Fermi level it is lowest (0.38) at −0.15 eV.", "The remaining notes are on the crystal's structure and ground state.", "The magnetic order is undecided, since the lowest states are too close to rank with confidence."]}, "run_times": {"this_property": ["Our DFT code, r²SCAN+rVV10 single point with density of states (12 atoms, 180 k-points, 900-point k-mesh for the density of states, spin-polarised): 78 s on 16 vCPUs (AMD EPYC)."]}}